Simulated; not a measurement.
{"formula": "BaRuAuP", "space_group": "P4/nmm", "property": "Bader charges", "method": {"name": "r²SCAN, with Bader's analysis of the density", "program": "our DFT code", "known_error": "In our tests on over 100 crystals, our DFT code's and VASP's mean charges of an element differed by 0.01 e in the median, and by about 0.3 e at most, in perchlorates, where our DFT code's match a calculation with all the electrons."}, "notes": ["A Bader charge is not an oxidation state: in a salt it's usually smaller, and in an alloy it also counts how the atoms share the space.", "Our own script averages the atoms' charges, and gives any maximum of the density on a bond between two like atoms of a non-metal or metalloid to those atoms.", "Electrons between the atoms, as in an electride, count as an atom's unless the density has a maximum there.", "The values leave out spin–orbit coupling."], "values": {"mean_charges_e": {"Ba": 1.3, "Ru": -0.13, "Au": -0.52, "P": -0.66}, "mean_basin_volumes_Å3": {"Ba": 26.4, "Ru": 16.8, "Au": 27.5, "P": 21.0}}, "structure": {"origin_choice": 2, "cell": {"a": 4.025, "c": 11.32}, "sites": [["Ba", "2c", 0.25, 0.25, 0.2604], ["Ru", "2a", 0.75, 0.25, 0], ["Au", "2b", 0.75, 0.25, 0.5], ["P", "2c", 0.25, 0.25, 0.8982]], "relaxed_in": "r²SCAN", "starting_structure": "a calculated one from the Alexandria database"}, "ground_state": {"method": "r²SCAN", "program": "our DFT code", "energy_above_hull_meV_per_atom": 83, "magnetic_order": "none"}, "run_times": {"this_property": ["Our DFT code, r²SCAN single point with Bader charges (8 atoms, 432 k-points): 17 s on 4 vCPUs (AMD EPYC)."]}}